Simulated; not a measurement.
{"formula": "Sc3Hf3MnSb2", "space_group": "P-62m", "property": "Mössbauer parameters", "of": {"nucleus": "121Sb"}, "method": {"name": "r²SCAN", "program": "dft", "known_error": "In our tests its isomer shifts missed 16 measured ones by 0.5 mm/s on average, and its quadrupole couplings missed 83 measured ones of various elements, three of them Sb's, by 10% in the median."}, "notes": ["The parameters are for atoms at rest. Velocities are for the γ ray of 37.13 keV. The coupling is eQVzz, for the ground level's tabulated quadrupole moment Q of −543 mb (Stone, IAEA, INDC(NDS)-0833, 2021).", "The hyperfine field rests on the calculated magnetic order, leaves out its orbital and dipolar parts, and isn't given as a value. At Sb in Pd₂MnSb it was 15% too large (Phys. Rev. C 13, OSTI 7362589).", "The isomer shift is against InSb, from the density at the nucleus by a straight line that is fitted to the measured shifts of 16 sites. In our tests that line put InSb itself at +0.47 mm/s, and not at zero. How well it ranks similar crystals hasn't been tested.", "Spin–orbit coupling is left out, which can move the gradients at and beside Hf and Sb. In our tests it moved some heavy elements' by next to nothing, and Bi's in Bi₂Se₃ by over half.", "The gradients are those of the magnetic state, whose order, uneven filling of the orbitals or slight distortion can give a site a gradient or an asymmetry that the structure's symmetry forbids.", "The remaining notes are on the crystal's structure and ground state.", "r²SCAN can give a metal moments that are too large, or that the real one lacks, and can choose the wrong order."], "structure": {"cell": {"a": 7.618, "c": 3.949}, "sites": [["Sc", "3f", 0.3959, 0, 0], ["Hf", "3g", 0.7693, 0, 0.5], ["Mn", "1a", 0, 0, 0], ["Sb", "2d", "1/3", "2/3", 0.5]], "relaxed_in": "r²SCAN", "starting_structure": "a calculated one from the Open Quantum Materials Database"}, "values": {"sites": {"Sb": {"isomer_shift_mm_per_s": 1.93, "quadrupole_coupling_mm_per_s": -0.35, "Vzz_1e21_V_per_m2": 0.8, "asymmetry": 0, "Vzz_axis": "along c", "contact_hyperfine_field_T": null}}}, "ground_state": {"method": "r²SCAN", "program": "dft", "energy_above_hull_meV_per_atom": 50, "magnetic_order": "ferromagnetic"}, "notes_on_the_results": {"notes": ["At Sb the calculation gives a contact hyperfine field of −4.4 T, counted as positive along the crystal's net spin moment.", "By Löwdin's projections, Sb's valence shell holds 1.53 s and 4.03 p electrons, of which the p orbital along the axis of Vzz holds 1.34 electrons, and the two across it 1.35 each on average. These counts move charge from anions to cations, so they compare only between sites with like neighbours, and to about 0.03 electron. In our tests an imbalance of under 0.2 electron followed the gradient poorly. In a few test crystals an s electron was worth about −19 mm/s of shift, and a p electron +1."]}, "run_times": {"this_property": ["r²SCAN single point with electric field gradients, 2 runs (9 atoms, spin-polarised): 86 s (1,296 k-points) and 1.9 min (2,541 k-points) on 16 vCPUs (AMD EPYC).", "r²SCAN single point (9 atoms, 624 k-points, spin-polarised): 3.4 min on 4 vCPUs (AMD EPYC).", "Together these used 67 vCPU-minutes."]}}